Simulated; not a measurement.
{"formula": "Ba2CaTe3", "space_group": "P-3m1", "property": "point defect", "of": {"defect": "Ca on Ba's site"}, "method": {"name": "HSE06 supercell at one k-point, with the atoms held where r²SCAN+rVV10 left them after a search in PBEsol, and corrected for its size", "program": "VASP 6.6.1, with our DFT code for the band gap and the permittivities, and pydefect 0.10.1 for the correction"}, "notes": ["Charges from +2 to −2 were calculated, in a supercell of 48 atoms whose images lie 9.6 Å apart. There, at one mean-value k-point, away from Γ, VASP relaxed 15 defect structures with PBEsol, and then, with r²SCAN+rVV10, the best at each charge that the defect held. A relaxation stops, often at its first step in the second functional, once it is predicted to gain under 4 meV more in the first or 8 meV in the second, and that gain is counted. One that runs out of steps may have up to 50 meV left. The size correction (after Kumagai and Oba) uses a static permittivity of 11.4 to 11.5 by axis.", "An electron that might trap itself beside it wasn't sought. Only the nearest neighbours are listed, so longer bonds may be left out.", "The remaining notes are on the crystal's structure and ground state.", "The gap in r²SCAN+rVV10 is typically 20 to 30% too narrow, by our tests.", "With spin–orbit coupling a gap in r²SCAN+rVV10 is usually too narrow, so it needn't be nearer the real one than the gap without."], "structure": {"cell": {"a": 4.797, "c": 11.804}, "sites": [["Ba", "2d", "1/3", "2/3", 0.3227], ["Ca", "1a", 0, 0, 0], ["Te", "1b", 0, 0, 0.5], ["Te", "2d", "1/3", "2/3", 0.8551]], "relaxed_in": "r²SCAN+rVV10", "starting_structure": "a calculated one from the Open Quantum Materials Database"}, "values": {"host_band_gap_eV": 2.18, "stable_charges": [0], "transition_levels": []}, "ground_state": {"method": "r²SCAN+rVV10", "program": "our DFT code", "energy_above_hull_meV_per_atom": 24, "magnetic_order": "none"}, "notes_on_the_results": {"notes": ["VASP then ran HSE06 on three of the defect's structures and on the perfect cell, with the atoms held. Those are the states that were stable in r²SCAN or might become so, and the hybrid hasn't tested any other charge. The valence-band top is the perfect cell's highest level, moved by r²SCAN's step from its k-point to the true top, and the gap of 2.2 eV is HSE06's by our DFT code. These values leave out spin–orbit coupling, which narrows the ground state's gap by 0.24 eV.", "The defect is neutral at every Fermi level, with no level found in the gap. No positive state was found to be stable in the gap (though the crossing (+1/0) lies only 0.12 eV inside the valence band). No negative state was found to be stable in the gap.", "Counting from the valence-band top, the study from r²SCAN+rVV10's energies, in the same gap, has no level in the gap.", "At a charge of 0, it has 6 Te at 3.30 to 3.34 Å, where Ba had 6 Te at 3.47 Å."], "on_the_method": {"known_error": "This sort of defect wasn't checked systematically, but donors' levels deeper than 0.1 eV were 0.3 eV from measured ones on average, and anion vacancies' 0.5 eV."}}, "run_times": {"this_property": ["Our DFT code, r²SCAN single point, 2 runs (6 atoms): 6 s (50 k-points) and 13 s (243 k-points) on 4 vCPUs (AMD EPYC).", "Our DFT code, r²SCAN single point with band energies, 2 runs (6 atoms, 50 k-points): 10 s (bands at 20 k-points) and 15 s (bands at 52 k-points) on 4 vCPUs (AMD EPYC).", "Our DFT code, HSE06 single point with band energies (6 atoms, 50 k-points, bands at 1 k-point): 29 s on 16 vCPUs (AMD EPYC).", "Our DFT code, r²SCAN single point with band energies (6 atoms, 72 k-points, bands at 4 k-points): 6 s on 4 vCPUs (AMD EPYC).", "Our DFT code, r²SCAN DFPT Γ-point phonons, permittivity and Born charges with their ground state (6 atoms, 72 k-points, further k-points of its own for the field's response): 21 s on 16 vCPUs (AMD EPYC).", "pydefect, finite-size charge corrections, 20 runs: 1 to 7 s each on 4 vCPUs, summing to 57 s.", "Its runs, timed or not, include those on the perfect crystal, and the semilocal search for the defect's structures."]}}